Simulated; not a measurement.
{"formula": "Ba4OBr6", "space_group": "P6_3mc", "property": "electric field gradients and quadrupole couplings", "method": {"name": "r²SCAN+rVV10", "program": "dft", "known_error": "In our tests on 74 crystals, 83 quadrupole couplings of various elements lay typically 10% from the measured ones, and within 25% four times in five, though small ones can be far off."}, "notes": ["The gradients are for atoms at rest. Vzz is the tensor's principal value of largest size. A coupling is the size of eQVzz/h, for the isotope's tabulated quadrupole moment Q (Stone, IAEA, INDC(NDS)-0833, 2021). A site's number counts its element's sites in the structure's order.", "The remaining notes are on the crystal's structure and ground state.", "The gap of a halide in r²SCAN+rVV10 is typically 25 to 35% too narrow, by our tests."], "values": {"sites": {"Ba1": {"Vzz_1e21_V_per_m2": -14.5, "asymmetry": 0.0, "isotope": "137Ba", "quadrupole_coupling_size_MHz": 82.6, "highest_NQR_line_MHz": 41.3}, "Ba2": {"Vzz_1e21_V_per_m2": -13.0, "asymmetry": 0.08, "isotope": "137Ba", "quadrupole_coupling_size_MHz": 74.3, "highest_NQR_line_MHz": 37.2}, "O": {"Vzz_1e21_V_per_m2": 0.66, "asymmetry": 0.0, "isotope": "17O", "quadrupole_coupling_size_MHz": 0.408, "highest_NQR_line_MHz": 0.123}, "Br1": {"Vzz_1e21_V_per_m2": 1.97, "asymmetry": 0.67, "Vzz_axis": "at 26° to its shortest bond (to Ba)", "isotope": "79Br", "quadrupole_coupling_size_MHz": 14.7, "highest_NQR_line_MHz": 7.89}, "Br2": {"Vzz_1e21_V_per_m2": 4.05, "asymmetry": 0.55, "Vzz_axis": "at 42° to its shortest bond (to Ba)", "isotope": "79Br", "quadrupole_coupling_size_MHz": 30.2, "highest_NQR_line_MHz": 15.8}}}, "structure": {"cell": {"a": 10.326, "c": 7.861}, "sites": [["Ba", "2b", "1/3", "2/3", 0], ["Ba", "6c", 0.1989, 0.8011, 0.4179], ["O", "2b", "1/3", "2/3", 0.3189], ["Br", "6c", 0.1413, 0.8587, 0.0228], ["Br", "6c", 0.4703, 0.5297, 0.7106]], "relaxed_in": "r²SCAN+rVV10", "starting_structure": "a calculated one from the Materials Project"}, "ground_state": {"method": "r²SCAN+rVV10", "program": "dft", "energy_above_hull_meV_per_atom": 0, "magnetic_order": "none"}, "notes_on_the_results": {"notes": ["By Löwdin's projections, Br1's p orbital along the axis of Vzz holds 1.81 electrons, and the two across it 1.82 each on average; Br2's p orbital along the axis of Vzz holds 1.78 electrons, and the two across it 1.82 each on average. These counts move charge from anions to cations, so they compare only between sites with like neighbours, and to about 0.03 electron. In our tests an imbalance of under 0.2 electron followed the gradient poorly."]}, "run_times": {"this_property": ["r²SCAN+rVV10 single point with electric field gradients (22 atoms, 80 k-points): 21 s on 16 vCPUs (AMD EPYC).", "r²SCAN+rVV10 single point (22 atoms, 80 k-points): 27 s on 16 vCPUs (AMD EPYC).", "Together these used 13 vCPU-minutes."]}}